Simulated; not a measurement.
{"formula": "Mg30AlVO32", "space_group": "P4/mmm", "property": "relaxed structure and formation energy", "method": {"name": "r²SCAN+U (U = 1 eV on V)", "program": "dft", "known_error": "On oxides and halides with a U in our tests, it missed measured formation enthalpies by 0.03 eV per atom and volumes by 1% on average. Its competing phases and elements may have used any of our builds. Put on one zero, their energies agreed within 0.13 meV per atom in nine of ten, but about one magnetic run in fifty ended in another state."}, "notes": ["A learned potential took the relaxation's first steps, and DFT finished it. No distortion of lower symmetry was looked for, except any that an order of spins or orbitals brings, so the crystal may be unstable against one.", "The hull is built from a list of measured and predicted phases of these elements, in the same method. Most of those were relaxed by a learned potential and then loosely by DFT, which in a few left the potential's cell as it was.", "The energies of the metals with a U, and of O₂, F₂ and Cl₂, each have a shift that is fitted to measured formation enthalpies.", "A label such as Mg1 counts that element's sites, in the structure's order.", "The formation energy is relative to hcp Mg, fcc Al, V's fitted energy and O₂'s fitted energy.", "In our tests on oxides, the gap in r²SCAN with a U missed measured ones by 0.5 eV on average, and was about as often too wide as too narrow.", "r²SCAN+U can choose the wrong magnetic order, or give one to a crystal that really has none."], "caution": "Some of these results are doubtful; see the notes after them.", "structure": {"cell": {"a": 8.39, "c": 8.509}, "sites": [["Mg", "1a", 0, 0, 0], ["Mg", "1b", 0, 0, 0.5], ["Mg", "2e", 0, 0.5, 0.5], ["Mg", "2f", 0, 0.5, 0], ["Mg", "4j", 0.2495, 0.2495, 0], ["Mg", "4k", 0.2504, 0.2504, 0.5], ["Mg", "8s", 0.2502, 0, 0.2506], ["Mg", "8t", 0.2512, 0.5, 0.2508], ["Al", "1c", 0.5, 0.5, 0], ["V", "1d", 0.5, 0.5, 0.5], ["O", "2g", 0, 0, 0.249], ["O", "2h", 0.5, 0.5, 0.2116], ["O", "4i", 0, 0.5, 0.247], ["O", "4l", 0.2511, 0, 0], ["O", "4m", 0.2493, 0, 0.5], ["O", "4n", 0.2577, 0.5, 0], ["O", "4o", 0.2424, 0.5, 0.5], ["O", "8r", 0.2502, 0.2502, 0.2495]], "relaxed_in": "r²SCAN+U (U = 1 eV on V)", "before_relaxation": {"source": "a calculated one from the Materials Project", "space_group": "P4/mmm", "cell": {"a": 8.554, "c": 8.531}, "sites": [["Mg", "1a", 0, 0, 0], ["Mg", "1b", 0, 0, 0.5], ["Mg", "2e", 0, 0.5, 0.5], ["Mg", "2f", 0, 0.5, 0], ["Mg", "4j", 0.2491, 0.2491, 0], ["Mg", "4k", 0.249, 0.249, 0.5], ["Mg", "8s", 0.2492, 0, 0.2504], ["Mg", "8t", 0.2487, 0.5, 0.2502], ["Al", "1c", 0.5, 0.5, 0], ["V", "1d", 0.5, 0.5, 0.5], ["O", "2g", 0, 0, 0.249], ["O", "2h", 0.5, 0.5, 0.2318], ["O", "4i", 0, 0.5, 0.2471], ["O", "4l", 0.2519, 0, 0], ["O", "4m", 0.2502, 0, 0.5], ["O", "4n", 0.2648, 0.5, 0], ["O", "4o", 0.2462, 0.5, 0.5], ["O", "8r", 0.2503, 0.2503, 0.2495]]}}, "values": {"formation_energy_eV_per_atom": -2.972, "energy_above_hull_meV_per_atom": 54, "band_gap_eV": 0.31, "density_g_per_cm3": 3.66, "volume_Å3_per_atom": 9.36, "magnetic_order": "antiferromagnetic", "kind_of_order_is_decided_in_this_method": true, "net_moment_μB_per_formula_unit": 0.0, "dimensions_of_bonding": 3, "is_polar": false, "nearest_neighbours_Å": {"Al–O": 1.8, "Mg–O": 2.03, "V–O": 2.16}, "neighbours": {"Mg1, Mg2, Mg3, Mg4, Mg5, Mg6, Mg7 and Mg8": "6 O at 2.03 to 2.16 Å [MgO₆ octahedron, angles 79 to 101°]", "Al": "6 O (2 at 1.80 and 4 at 2.03 Å, the nearest two 180° apart) [AlO₆ octahedron, uneven bonds]", "V": "6 O (4 at 2.16 and 2 at 2.45 Å) [VO₆ octahedron, uneven bonds]", "O1, O3, O4, O5 and O8": "6 Mg at 2.09 to 2.15 Å", "O2": "1 Al at 1.80 Å, 4 Mg at 2.11 Å and 1 V at 2.45 Å", "O6": "1 Al at 2.03 Å and 5 Mg (2 at 2.10, 2 at 2.13 and 1 at 2.16 Å)", "O7": "5 Mg (1 at 2.03, 2 at 2.10 and 2 at 2.12 Å) and 1 V at 2.16 Å"}, "shortest_distances_of_other_pairs_Å": {"Mg–Mg": 2.95, "Mg–V": 2.96, "Mg–Al": 2.97}, "lowest_mixture_of_other_formulas": [{"formula": "MgO", "space_group": "Fm-3m", "share_of_atoms": 0.925, "formation_energy_eV_per_atom": -3.047, "structure_is_from": "the Materials Project"}, {"formula": "MgAl2O4", "space_group": "Fd-3m", "share_of_atoms": 0.044, "formation_energy_eV_per_atom": -3.339, "structure_is_from": "the Materials Project"}, {"formula": "AlV2O4", "space_group": "I4_1/amd", "share_of_atoms": 0.022, "formation_energy_eV_per_atom": -2.772, "structure_is_from": "the Materials Project"}, {"formula": "V", "share_of_atoms": 0.009}], "energy_above_that_mixture_meV_per_atom": 54}, "notes_on_the_results": {"notes": ["Through its 6 O, each Mg shares edges with 10 to 12 Mg, 0 to 1 Al and 0 to 1 V, and corners with 4 to 6 Mg (Mg–O–Mg 162 to 180°), 0 to 2 Al and 0 to 2 V. Through its 6 O, Al shares edges with 12 Mg, and corners with 4 Mg and 2 V. Through its 6 O, V shares edges with 12 Mg, and corners with 4 Mg and 2 Al.", "No other structure of this formula was found to lie lower.", "The lowest calculated mixture of competing phases rests on the fitted energy of V, with which that metal's compounds are usually off by 0.1 eV for each of its atoms, and seldom by over 0.3. Alloys and other metal-rich compounds of V are left out in r²SCAN+U, and one of them might lower the mixture.", "Occupations of the d shells' natural orbitals, out of 1 for each spin, with U = 1 eV on V: V, majority 0.98, 0.96 × 2, 0.69, 0.14 and minority 0.11, 0.07, 0.04, 0.03 × 2.", "The electrons with a U may settle in several states, and this is the lowest that a search found in this cell.", "Whether the band gap is direct is left open, since the calculated cell, of 128 atoms, is nearly 64 copies of a smaller one, whose bands it folds together."]}, "run_times": {"relaxation_and_ground_state": ["The learned potential PET-OMat, first guess at the structure, which DFT may not use (64 atoms): 9 s on 4 vCPUs (Intel Xeon).", "r²SCAN+U single point, 14 runs: from 11 s (64 atoms, 36 k-points, spin-polarised, light settings) to 3.3 min (128 atoms, 144 k-points, spin-polarised) on 16 vCPUs, summing to 11 min.", "r²SCAN+U search for the lowest filling of the orbitals (64 atoms, 4 k-points, spin-polarised, light settings): 64 s on 4 vCPUs (Intel Xeon).", "r²SCAN+U search for the lowest filling of the orbitals (128 atoms, 4 k-points, spin-polarised, light settings): 25 s on 16 vCPUs (AMD EPYC).", "r²SCAN+U relaxation (64 atoms, 5×5×5 k-mesh, spin-polarised, 11 steps): 3.5 min on 16 vCPUs (Intel Xeon).", "r²SCAN+U single point with band energies, 2 runs (128 atoms, 144 k-points, spin-polarised): 2.2 min (bands at 19 k-points) and 2.8 min (bands at 37 k-points) on 16 vCPUs (AMD EPYC).", "Together these used 5.3 vCPU-hours."]}}